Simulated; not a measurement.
{"formula": "Sc4CCl6", "space_group": "Pbam", "property": "electric field gradients and quadrupole couplings", "method": {"name": "r²SCAN", "program": "dft", "known_error": "In our tests on 74 crystals, 83 quadrupole couplings of various elements lay typically 10% from the measured ones, and within 25% four times in five, though small ones can be far off."}, "notes": ["The gradients are for atoms at rest. Vzz is the tensor's principal value of largest size. A coupling is the size of eQVzz/h, for the isotope's tabulated quadrupole moment Q (Stone, IAEA, INDC(NDS)-0833, 2021). A site's number counts its element's sites in the structure's order."], "caution": "Some of these results are doubtful; see the notes after them.", "values": {"sites": {"Sc1": {"Vzz_1e21_V_per_m2": -3.37, "asymmetry": 0.23, "isotope": "45Sc", "quadrupole_coupling_size_MHz": 17.9, "highest_NQR_line_MHz": 3.82}, "Sc2": {"Vzz_1e21_V_per_m2": 2.74, "asymmetry": 0.05, "isotope": "45Sc", "quadrupole_coupling_size_MHz": 14.6, "highest_NQR_line_MHz": 3.12}, "C": {"Vzz_1e21_V_per_m2": -0.31, "asymmetry": 0.52}, "Cl1": {"Vzz_1e21_V_per_m2": 7.16, "asymmetry": 0.99, "isotope": "35Cl", "quadrupole_coupling_size_MHz": 14.1, "highest_NQR_line_MHz": 8.14}, "Cl2": {"Vzz_1e21_V_per_m2": -1.82, "asymmetry": 0.69, "Vzz_axis": "at 75° to its shortest bond (to Sc)", "isotope": "35Cl", "quadrupole_coupling_size_MHz": 3.6, "highest_NQR_line_MHz": 1.94}, "Cl3": {"Vzz_1e21_V_per_m2": -1.83, "asymmetry": 0.68, "Vzz_axis": "at 74° to its shortest bond (to Sc)", "isotope": "35Cl", "quadrupole_coupling_size_MHz": 3.62, "highest_NQR_line_MHz": 1.95}}}, "structure": {"cell": {"a": 11.87, "b": 11.988, "c": 3.531}, "sites": [["Sc", "4g", 0.1309, 0.1367, 0], ["Sc", "4h", 0.0938, 0.9119, 0.5], ["C", "2a", 0, 0, 0], ["Cl", "4g", 0.213, 0.8005, 0], ["Cl", "4h", 0.0369, 0.2589, 0.5], ["Cl", "4h", 0.2409, 0.5503, 0.5]], "relaxed_in": "r²SCAN", "starting_structure": "a guess, made by putting other elements into another crystal's structure, and relaxing or resizing it with learned potentials"}, "ground_state": {"method": "r²SCAN", "program": "dft", "energy_above_hull_meV_per_atom": 0, "magnetic_order": "none"}, "notes_on_the_results": {"notes": ["By Löwdin's projections, Cl1's p orbital along the axis of Vzz holds 1.78 electrons, and the two across it 1.88 each on average; Cl2's p orbital along the axis of Vzz holds 1.82 electrons, and the two across it 1.80 each on average; Cl3's p orbital along the axis of Vzz holds 1.82 electrons, and the two across it 1.80 each on average. These counts move charge from anions to cations, so they compare only between sites with like neighbours, and to about 0.03 electron. In our tests an imbalance of under 0.2 electron followed the gradient poorly.", "At Sc1, Sc2 and C, a coarser mesh of k-points may change the gradient by up to a quarter, or by 0.04 × 10²¹ V/m² where it is small.", "Where the asymmetry is near 1, Vzz's sign and axis say little."]}, "run_times": {"this_property": ["r²SCAN single point with electric field gradients, 2 runs (22 atoms): 13 s (384 k-points) and 13 s (180 k-points) on 16 vCPUs.", "r²SCAN single point (22 atoms, 180 k-points): 23 s on 16 vCPUs (Intel Xeon).", "Together these used 13 vCPU-minutes."]}}